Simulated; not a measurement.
{"formula": "Rb2AgBiCl6", "space_group": "I4/m", "property": "Bader charges", "method": {"name": "r²SCAN+rVV10, with Bader's analysis of the density", "program": "our DFT code", "known_error": "In our tests on over 100 crystals, our DFT code's and VASP's mean charges of an element differed by 0.01 e in the median, and by about 0.3 e at most, in perchlorates, where our DFT code's match a calculation with all the electrons."}, "notes": ["A Bader charge is not an oxidation state: in a salt it's usually smaller, and in an alloy it also counts how the atoms share the space.", "Our own script averages the atoms' charges, and gives any maximum of the density on a bond between two like atoms of a non-metal or metalloid to those atoms.", "The values leave out spin–orbit coupling.", "The remaining notes are on the crystal's structure and ground state.", "r²SCAN+rVV10 puts Cu's and Ag's filled d levels too high, so such a compound's gap is typically 1 to 2 eV too narrow, and can close.", "With spin–orbit coupling a gap in r²SCAN+rVV10 is usually too narrow, so it needn't be nearer the real one than the gap without."], "values": {"mean_charges_e": {"Rb": 0.89, "Ag": 0.65, "Bi": 1.72, "Cl": -0.69}, "mean_basin_volumes_Å3": {"Rb": 29.7, "Ag": 18.5, "Bi": 20.0, "Cl": 32.5}}, "structure": {"cell": {"a": 7.328, "c": 10.938}, "sites": [["Rb", "4d", 0, 0.5, 0.25], ["Ag", "2a", 0, 0, 0], ["Bi", "2b", 0, 0, 0.5], ["Cl", "4e", 0, 0, 0.252], ["Cl", "8h", 0.1827, 0.3126, 0]], "relaxed_in": "r²SCAN+rVV10", "starting_structure": "a calculated one from the Open Quantum Materials Database"}, "ground_state": {"method": "r²SCAN+rVV10", "program": "our DFT code", "energy_above_hull_meV_per_atom": 12, "magnetic_order": "none"}, "notes_on_the_results": {"notes": ["The remaining notes are on the crystal's structure and ground state.", "The crystal's relaxation began in space group P-1 with 10 atoms in the primitive cell, and ended within 0.03 Å of the higher symmetry of space group I4/m."]}, "run_times": {"this_property": ["Our DFT code, r²SCAN+rVV10 single point with Bader charges (10 atoms, 5×5×5 k-mesh): 19 s on 16 vCPUs (Intel Xeon)."]}}